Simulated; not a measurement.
{"material": "amorphous Si₅₅Ge₄₅ oxide", "nominal_atomic_percent": {"Ge": 15.0, "O": 66.67, "Si": 18.33}, "how_its_cells_were_made": "The learned potential PET-MAD-S 1.6 cooled 6 melts of about 100 atoms (starting temperature 3700 to 4300 K) at 82 to 94 K/ps, with its pressure corrected to DFT's, to 45% of their starting temperature, and then to 300 K in a few ps. VASP, in r²SCAN+rVV10 without spin, then relaxed each glass's atoms and volume at 0 K. Springs kept the hot anions from pairing. So fast a quench leaves more disorder than a real glass has, and the composition may really crystallise or unmix.", "cell": "Number 3 of 6. One cell's values scatter about the glass's.", "atoms_in_the_cell": {"Ge": 15, "O": 68, "Si": 19}, "structure": {"method": "A learned potential's quench, last relaxed in r²SCAN+rVV10 by our DFT code.", "cubic_cell_side_angstrom": 11.597, "positions_angstrom": {"Ge": [[2.64, 0.22, 4.33], [6.79, 8.06, 11.42], [3.07, 5.52, 3.73], [6.04, 5.82, 4.06], [4.85, 4.0, 11.21], [0.03, 1.45, 3.09], [2.38, 9.29, 9.47], [7.06, 5.54, 9.64], [7.8, 0.29, 8.23], [6.13, 9.69, 6.61], [10.26, 3.86, 4.48], [0.94, 1.73, 0.3], [2.64, 6.5, 10.77], [8.37, 10.84, 10.88], [10.46, 10.19, 7.11]], "O": [[3.92, 3.46, 6.53], [2.76, 10.07, 7.96], [4.58, 6.18, 3.15], [7.86, 0.59, 9.94], [1.39, 8.48, 6.36], [3.91, 0.26, 3.18], [0.46, 10.86, 6.89], [7.51, 6.48, 3.4], [10.39, 4.36, 6.15], [6.48, 4.53, 10.99], [2.69, 10.44, 5.36], [5.89, 6.32, 5.71], [6.64, 10.6, 8.0], [0.01, 7.1, 1.67], [0.49, 2.54, 1.78], [0.17, 4.19, 8.48], [5.04, 0.58, 0.86], [5.03, 8.41, 7.06], [11.44, 0.36, 0.27], [6.75, 8.19, 1.57], [11.27, 2.44, 4.44], [6.41, 6.58, 8.37], [1.36, 3.76, 6.14], [9.89, 10.38, 10.2], [0.59, 6.15, 6.8], [6.61, 1.64, 4.57], [8.13, 11.13, 4.75], [10.5, 8.84, 8.26], [0.77, 9.74, 9.9], [10.78, 9.62, 1.36], [10.32, 0.38, 2.69], [8.59, 8.87, 3.47], [3.36, 9.92, 10.76], [2.76, 7.67, 0.51], [9.35, 11.49, 7.5], [9.14, 7.46, 1.4], [7.96, 4.33, 8.71], [5.5, 3.84, 8.41], [6.17, 4.1, 3.86], [4.06, 5.48, 10.73], [5.6, 10.89, 5.44], [0.34, 7.13, 4.31], [1.34, 5.34, 10.64], [10.77, 5.04, 3.28], [8.8, 11.32, 0.88], [4.06, 5.89, 7.59], [10.69, 7.96, 10.9], [3.09, 3.81, 4.1], [0.92, 2.73, 10.48], [1.2, 0.2, 3.37], [6.29, 11.08, 2.89], [2.57, 1.16, 0.46], [4.32, 3.24, 1.15], [2.53, 7.54, 9.36], [5.09, 8.0, 11.13], [7.75, 6.82, 10.64], [7.12, 3.78, 6.22], [8.66, 3.31, 4.12], [4.48, 2.39, 10.49], [7.51, 8.86, 5.9], [10.05, 9.5, 5.57], [7.22, 1.82, 7.71], [2.69, 6.45, 5.17], [1.75, 5.61, 2.62], [2.75, 3.95, 8.85], [7.2, 9.6, 10.75], [2.61, 1.56, 5.39], [4.33, 9.71, 1.58]], "Si": [[3.91, 8.85, 0.27], [1.26, 7.06, 5.65], [7.99, 7.74, 2.5], [0.28, 6.2, 2.98], [1.31, 4.05, 9.62], [8.59, 9.58, 4.91], [4.01, 4.3, 7.89], [10.57, 8.06, 0.93], [6.64, 0.03, 4.39], [0.21, 4.59, 6.91], [6.98, 3.41, 7.78], [1.82, 9.99, 6.64], [10.38, 11.2, 1.28], [2.71, 3.15, 5.52], [7.16, 3.16, 4.72], [4.88, 11.15, 2.1], [10.87, 9.16, 9.82], [4.07, 1.77, 0.36], [5.35, 6.8, 7.16]]}}, "density": {"method": "The volume that VASP's r²SCAN+rVV10 gave after the learned potential's quench.", "known_error": "It was 4% from the measured density (root mean square) in 45 oxide glasses and dense films.", "g_per_cm3": 2.89}, "thermal_conductivity": {"method": "Calculated by the harmonic theory of Allen and Feldman, in r²SCAN+rVV10 without spin, by our plane-wave PAW DFT code. That relaxed the cell's atoms again at its volume, to 0.003 eV/Å, and found its force constants by perturbation theory, at 500 eV and Γ. They were interpolated to 4×4×4 wavevectors, with the long-ranged forces of the Born charges. A mode's diffusivity sums its couplings to the others by the heat flux, and we gave that sum's delta function a Gaussian's standard deviation of 1.3 meV, which is four spacings of the lower half of the modes. The modes have Bose–Einstein statistics, and the structure is frozen at every temperature. Anharmonicity, the long free paths of sound waves, any electrons' heat and a film's interfaces are left out.", "known_error": "It usually reads low, and it failed its check on films. For about 55 bulk oxide glasses at room temperature, it gave a median 0.8 of the measured value, and 0.65 to 1.1 for eight in ten. About a quarter of those were measured as diffusivities, which we multiplied by our own heat capacities. For 19 oxide and nitride films the median was 0.8 too, but that range was 0.5 to 1.6, and it predicted the changes between one laboratory's films no better than assuming none. In–Zn and In–Ga–Zn oxides read 0.45 to 0.75, and no oxide of Hf or Zr could be checked. Other temperatures are nearly unchecked, and the cold values can be much lower still, as Si₃N₄'s was at 100 K.", "cautions": ["Some of these results are doubtful; see the notes after them."], "at_300_k_w_per_m_k": 0.67, "along_x_y_and_z_at_300_k_w_per_m_k": [0.577, 0.756, 0.676], "by_temperature_w_per_m_k": {"100 K": 0.413, "150 K": 0.523, "200 K": 0.59, "250 K": 0.636, "300 K": 0.67, "400 K": 0.717, "500 K": 0.747, "600 K": 0.766}, "notes_on_the_results": {"cautions": ["In this cell, some interpolated modes away from Γ are imaginary, and are left out."]}}, "dielectric_response": {"method": "Perturbation theory in r²SCAN+rVV10 by our DFT code, on a shifted 2×2×2 mesh, with the ions' part from the harmonic modes at Γ. One soft mode can dominate that part in a cell.", "known_error": "These weren't themselves checked against measurements. In 356 oxide cells both constants were a median 2% above those of a method in VASP, whose static constant erred by about 25% against measured oxides. That one was 1.6 to 1.8 times too high for five of nine films with much La or Zr, and only 0.4 to 0.6 of the four highest measured constants, those of Nb₂O₅, SrTa₂O₆, LaLuO₃ and a bismuth borate.", "electronic_dielectric_constant": 2.34, "static_dielectric_constant": 4.36, "mean_born_charges_e": {"Ge": 3.17, "O": -1.6, "Si": 3.24}}, "run_times": ["r²SCAN+rVV10 relaxation, perturbation theory with a field and Allen–Feldman sums in our DFT code (102 atoms): 567 s on 16 vCPUs (AMD EPYC)."]}